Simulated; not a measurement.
{"series": "insertion in a surface bond, as the reaction changes (crystal: Si; face: (111); cover of the other sites: H; at a surface Si atom)", "what_changes": "the reaction", "about": "These values are gathered from the members' own records, and the series may have further members that aren't given here. A pair of members is compared in the methods that have both. The methods disagree on it if two put it in opposite orders, each by more than any stated margin, and it's otherwise too close to tell if one is within that margin. Signs are counted likewise. A percentage is null where the mean size is within the margin. Agreement between methods doesn't show that they're right.", "quantities": [{"quantity": "the barrier from the lowest earlier minimum on the surface to the saddle, in eV", "methods_and_checks": [{"for": ["GaCH₃(g) + H* → GaH(CH₃)*"], "about": "Plane-wave PAW DFT on slabs in the DFT code, with no zero-point terms. A learned potential proposed the structures, r²SCAN+rVV10 converged them, and any other method is a single point on those. This sort of step hasn't been checked against measurements. Where 17 of our saddles' energies from the gas were set against experiments, mostly for small molecules on silicon and metals, r²SCAN+rVV10 was off by 0.38 eV on average (70% of their mean size), and too low in 16. On the same structures the error was 0.30 eV (55%) in rev-vdW-DF2, 0.28 eV (51%) in RPBE. RPBE has no dispersion term, so can put a state that dispersion binds, as it does a large adsorbed molecule, far too high. The methods' agreement is therefore also counted without it."}, {"for": ["GeCl₂(g) + H* → GeHCl₂*", "SiCl₂(g) + H* → SiHCl₂*", "SiHSiH₃(g) + H* → SiH₂(SiH₃)*", "SiH₂(g) + H* → SiH₃*"], "about": "Plane-wave PAW DFT on slabs in the DFT code, with no zero-point terms. A learned potential proposed the structures, r²SCAN+rVV10 converged them, and any other method is a single point on those. This sort of step hasn't been checked against measurements. Where 17 of our saddles' energies from the gas were set against experiments, mostly for small molecules on silicon and metals, r²SCAN+rVV10 was off by 0.38 eV on average (70% of their mean size), and too low in 16. On the same structures the error was 0.30 eV (55%) in rev-vdW-DF2, 0.28 eV (51%) in RPBE. RPBE has no dispersion term, so can put a state that dispersion binds, as it does a large adsorbed molecule, far too high. The methods' agreement is therefore also counted without it. A value “on a cluster” is a hybrid's on the slab, corrected to the named method on a cluster that is cut from it, and so isn't independent of that hybrid's."}], "members": [{"member": "GaCH₃(g) + H* → GaH(CH₃)*", "r²SCAN+rVV10": 0.46, "HSE06-D3(BJ)": 0.61, "rev-vdW-DF2": 0.54, "RPBE": 0.5}, {"member": "GeCl₂(g) + H* → GeHCl₂*", "r²SCAN+rVV10": 1.03, "CCSD(T) on a cluster": 1.13, "HSE06-D3(BJ)": 1.09, "rev-vdW-DF2": 1.16, "RPBE": 1.29, "ωB97M-V": 1.22}, {"member": "SiCl₂(g) + H* → SiHCl₂*", "r²SCAN+rVV10": 0.37, "CCSD(T) on a cluster": 0.52, "HSE06-D3(BJ)": 0.42, "rev-vdW-DF2": 0.52, "RPBE": 0.62, "ωB97M-V": 0.6}, {"member": "SiHSiH₃(g) + H* → SiH₂(SiH₃)*", "note": "A path with no barrier was found."}, {"member": "SiH₂(g) + H* → SiH₃*", "note": "A path with no barrier was found."}], "agreement": {"margin": 0.03, "all methods but RPBE and CCSD(T) on a cluster": {"on_each_member's_sign": {"agree": 3, "disagree": 0}, "on_each_pair's_order": {"agree": 2, "disagree": 0, "too_close_to_tell": 1}}, "all methods": {"on_each_member's_sign": {"agree": 3, "disagree": 0}, "on_each_pair's_order": {"agree": 2, "disagree": 1}}, "HSE06-D3(BJ) against r²SCAN+rVV10": {"on_each_member's_sign": {"agree": 3, "disagree": 0}, "on_each_pair's_order": {"agree": 3, "disagree": 0}, "mean_difference": 0.0867, "mean_absolute_difference_as_percent_of_the_mean_size": 14.0, "mean_absolute_difference_in_changes_between_members_as_percent_of_their_mean_size": 15.2}, "rev-vdW-DF2 against r²SCAN+rVV10": {"on_each_member's_sign": {"agree": 3, "disagree": 0}, "on_each_pair's_order": {"agree": 2, "disagree": 0, "too_close_to_tell": 1}, "mean_difference": 0.12, "mean_absolute_difference_as_percent_of_the_mean_size": 19.4, "mean_absolute_difference_in_changes_between_members_as_percent_of_their_mean_size": 10.6}, "ωB97M-V against r²SCAN+rVV10": {"on_each_member's_sign": {"agree": 2, "disagree": 0}, "on_each_pair's_order": {"agree": 1, "disagree": 0}, "mean_difference": 0.21, "mean_absolute_difference_as_percent_of_the_mean_size": 30.0, "mean_absolute_difference_in_changes_between_members_as_percent_of_their_mean_size": 6.1}, "RPBE against r²SCAN+rVV10": {"on_each_member's_sign": {"agree": 3, "disagree": 0}, "on_each_pair's_order": {"agree": 2, "disagree": 1}, "mean_difference": 0.183, "mean_absolute_difference_as_percent_of_the_mean_size": 29.6, "mean_absolute_difference_in_changes_between_members_as_percent_of_their_mean_size": 33.3}, "CCSD(T) on a cluster against r²SCAN+rVV10": {"on_each_member's_sign": {"agree": 2, "disagree": 0}, "on_each_pair's_order": {"agree": 1, "disagree": 0}, "mean_difference": 0.125, "mean_absolute_difference_as_percent_of_the_mean_size": 17.9, "mean_absolute_difference_in_changes_between_members_as_percent_of_their_mean_size": 7.6}}}, {"quantity": "the largest rise on the whole way from the reactants to the products, any desorption included, in eV", "methods_and_checks": [{"for": ["GaCH₃(g) + H* → GaH(CH₃)*"], "about": "Plane-wave PAW DFT on slabs in the DFT code, with no zero-point terms. A learned potential proposed the structures, r²SCAN+rVV10 converged them, and any other method is a single point on those. This sort of step hasn't been checked against measurements. Where 17 of our saddles' energies from the gas were set against experiments, mostly for small molecules on silicon and metals, r²SCAN+rVV10 was off by 0.38 eV on average (70% of their mean size), and too low in 16. On the same structures the error was 0.30 eV (55%) in rev-vdW-DF2, 0.28 eV (51%) in RPBE. RPBE has no dispersion term, so can put a state that dispersion binds, as it does a large adsorbed molecule, far too high. The methods' agreement is therefore also counted without it."}, {"for": ["GeCl₂(g) + H* → GeHCl₂*", "SiCl₂(g) + H* → SiHCl₂*", "SiHSiH₃(g) + H* → SiH₂(SiH₃)*", "SiH₂(g) + H* → SiH₃*"], "about": "Plane-wave PAW DFT on slabs in the DFT code, with no zero-point terms. A learned potential proposed the structures, r²SCAN+rVV10 converged them, and any other method is a single point on those. This sort of step hasn't been checked against measurements. Where 17 of our saddles' energies from the gas were set against experiments, mostly for small molecules on silicon and metals, r²SCAN+rVV10 was off by 0.38 eV on average (70% of their mean size), and too low in 16. On the same structures the error was 0.30 eV (55%) in rev-vdW-DF2, 0.28 eV (51%) in RPBE. RPBE has no dispersion term, so can put a state that dispersion binds, as it does a large adsorbed molecule, far too high. The methods' agreement is therefore also counted without it. A value “on a cluster” is a hybrid's on the slab, corrected to the named method on a cluster that is cut from it, and so isn't independent of that hybrid's."}], "members": [{"member": "GaCH₃(g) + H* → GaH(CH₃)*", "r²SCAN+rVV10": 0.46, "HSE06-D3(BJ)": 0.61, "rev-vdW-DF2": 0.54, "RPBE": 0.76}, {"member": "GeCl₂(g) + H* → GeHCl₂*", "r²SCAN+rVV10": 1.03, "CCSD(T) on a cluster": 1.13, "HSE06-D3(BJ)": 1.09, "rev-vdW-DF2": 1.16, "RPBE": 1.38, "ωB97M-V": 1.22}, {"member": "SiCl₂(g) + H* → SiHCl₂*", "r²SCAN+rVV10": 0.37, "CCSD(T) on a cluster": 0.52, "HSE06-D3(BJ)": 0.42, "rev-vdW-DF2": 0.52, "RPBE": 0.72, "ωB97M-V": 0.6}, {"member": "SiHSiH₃(g) + H* → SiH₂(SiH₃)*", "note": "No saddle was found. Its own record lists a doubt.", "r²SCAN+rVV10": 0.0}, {"member": "SiH₂(g) + H* → SiH₃*", "note": "No saddle was found. Its own record lists a doubt.", "r²SCAN+rVV10": 0.0}], "agreement": {"margin": 0.03, "all methods but RPBE and CCSD(T) on a cluster": {"on_each_member's_sign": {"agree": 3, "disagree": 0}, "on_each_pair's_order": {"agree": 2, "disagree": 0, "too_close_to_tell": 1}}, "all methods": {"on_each_member's_sign": {"agree": 3, "disagree": 0}, "on_each_pair's_order": {"agree": 2, "disagree": 0, "too_close_to_tell": 1}}, "HSE06-D3(BJ) against r²SCAN+rVV10": {"on_each_member's_sign": {"agree": 3, "disagree": 0}, "on_each_pair's_order": {"agree": 3, "disagree": 0}, "mean_difference": 0.0867, "mean_absolute_difference_as_percent_of_the_mean_size": 14.0, "mean_absolute_difference_in_changes_between_members_as_percent_of_their_mean_size": 15.2}, "rev-vdW-DF2 against r²SCAN+rVV10": {"on_each_member's_sign": {"agree": 3, "disagree": 0}, "on_each_pair's_order": {"agree": 2, "disagree": 0, "too_close_to_tell": 1}, "mean_difference": 0.12, "mean_absolute_difference_as_percent_of_the_mean_size": 19.4, "mean_absolute_difference_in_changes_between_members_as_percent_of_their_mean_size": 10.6}, "ωB97M-V against r²SCAN+rVV10": {"on_each_member's_sign": {"agree": 2, "disagree": 0}, "on_each_pair's_order": {"agree": 1, "disagree": 0}, "mean_difference": 0.21, "mean_absolute_difference_as_percent_of_the_mean_size": 30.0, "mean_absolute_difference_in_changes_between_members_as_percent_of_their_mean_size": 6.1}, "RPBE against r²SCAN+rVV10": {"on_each_member's_sign": {"agree": 3, "disagree": 0}, "on_each_pair's_order": {"agree": 3, "disagree": 0}, "mean_difference": 0.333, "mean_absolute_difference_as_percent_of_the_mean_size": 53.8, "mean_absolute_difference_in_changes_between_members_as_percent_of_their_mean_size": 7.6}, "CCSD(T) on a cluster against r²SCAN+rVV10": {"on_each_member's_sign": {"agree": 2, "disagree": 0}, "on_each_pair's_order": {"agree": 1, "disagree": 0}, "mean_difference": 0.125, "mean_absolute_difference_as_percent_of_the_mean_size": 17.9, "mean_absolute_difference_in_changes_between_members_as_percent_of_their_mean_size": 7.6}}}, {"quantity": "the saddle's energy from the gas, in eV", "methods_and_checks": [{"for": ["GaCH₃(g) + H* → GaH(CH₃)*"], "about": "Plane-wave PAW DFT on slabs in the DFT code, with no zero-point terms. A learned potential proposed the structures, r²SCAN+rVV10 converged them, and any other method is a single point on those. This sort of step hasn't been checked against measurements. Where 17 of our saddles' energies from the gas were set against experiments, mostly for small molecules on silicon and metals, r²SCAN+rVV10 was off by 0.38 eV on average (70% of their mean size), and too low in 16. On the same structures the error was 0.30 eV (55%) in rev-vdW-DF2, 0.28 eV (51%) in RPBE. RPBE has no dispersion term, so can put a state that dispersion binds, as it does a large adsorbed molecule, far too high. The methods' agreement is therefore also counted without it."}, {"for": ["GeCl₂(g) + H* → GeHCl₂*", "SiCl₂(g) + H* → SiHCl₂*", "SiHSiH₃(g) + H* → SiH₂(SiH₃)*", "SiH₂(g) + H* → SiH₃*"], "about": "Plane-wave PAW DFT on slabs in the DFT code, with no zero-point terms. A learned potential proposed the structures, r²SCAN+rVV10 converged them, and any other method is a single point on those. This sort of step hasn't been checked against measurements. Where 17 of our saddles' energies from the gas were set against experiments, mostly for small molecules on silicon and metals, r²SCAN+rVV10 was off by 0.38 eV on average (70% of their mean size), and too low in 16. On the same structures the error was 0.30 eV (55%) in rev-vdW-DF2, 0.28 eV (51%) in RPBE. RPBE has no dispersion term, so can put a state that dispersion binds, as it does a large adsorbed molecule, far too high. The methods' agreement is therefore also counted without it. A value “on a cluster” is a hybrid's on the slab, corrected to the named method on a cluster that is cut from it, and so isn't independent of that hybrid's."}], "members": [{"member": "GaCH₃(g) + H* → GaH(CH₃)*", "r²SCAN+rVV10": 0.12, "HSE06-D3(BJ)": 0.15, "rev-vdW-DF2": 0.3, "RPBE": 0.76}, {"member": "GeCl₂(g) + H* → GeHCl₂*", "r²SCAN+rVV10": 0.62, "CCSD(T) on a cluster": 0.78, "HSE06-D3(BJ)": 0.5, "rev-vdW-DF2": 0.76, "RPBE": 1.38, "ωB97M-V": 0.86}, {"member": "SiCl₂(g) + H* → SiHCl₂*", "r²SCAN+rVV10": -0.02, "CCSD(T) on a cluster": 0.25, "HSE06-D3(BJ)": -0.14, "rev-vdW-DF2": 0.14, "RPBE": 0.72, "ωB97M-V": 0.32}, {"member": "SiHSiH₃(g) + H* → SiH₂(SiH₃)*", "note": "A path with no barrier was found."}, {"member": "SiH₂(g) + H* → SiH₃*", "note": "A path with no barrier was found."}], "agreement": {"margin": 0.03, "all methods but RPBE and CCSD(T) on a cluster": {"on_each_member's_sign": {"agree": 2, "disagree": 1}, "on_each_pair's_order": {"agree": 3, "disagree": 0}}, "all methods": {"on_each_member's_sign": {"agree": 2, "disagree": 1}, "on_each_pair's_order": {"agree": 3, "disagree": 0}}, "HSE06-D3(BJ) against r²SCAN+rVV10": {"on_each_member's_sign": {"agree": 2, "disagree": 0, "too_close_to_tell": 1}, "on_each_pair's_order": {"agree": 3, "disagree": 0}, "mean_difference": -0.07, "mean_absolute_difference_as_percent_of_the_mean_size": 35.5, "mean_absolute_difference_in_changes_between_members_as_percent_of_their_mean_size": 23.4}, "rev-vdW-DF2 against r²SCAN+rVV10": {"on_each_member's_sign": {"agree": 2, "disagree": 0, "too_close_to_tell": 1}, "on_each_pair's_order": {"agree": 3, "disagree": 0}, "mean_difference": 0.16, "mean_absolute_difference_as_percent_of_the_mean_size": 63.2, "mean_absolute_difference_in_changes_between_members_as_percent_of_their_mean_size": 6.2}, "ωB97M-V against r²SCAN+rVV10": {"on_each_member's_sign": {"agree": 1, "disagree": 0, "too_close_to_tell": 1}, "on_each_pair's_order": {"agree": 1, "disagree": 0}, "mean_difference": 0.29, "mean_absolute_difference_as_percent_of_the_mean_size": 90.6, "mean_absolute_difference_in_changes_between_members_as_percent_of_their_mean_size": 15.6}, "RPBE against r²SCAN+rVV10": {"on_each_member's_sign": {"agree": 2, "disagree": 0, "too_close_to_tell": 1}, "on_each_pair's_order": {"agree": 3, "disagree": 0}, "mean_difference": 0.713, "mean_absolute_difference_as_percent_of_the_mean_size": 281.6, "mean_absolute_difference_in_changes_between_members_as_percent_of_their_mean_size": 18.7}, "CCSD(T) on a cluster against r²SCAN+rVV10": {"on_each_member's_sign": {"agree": 1, "disagree": 0, "too_close_to_tell": 1}, "on_each_pair's_order": {"agree": 1, "disagree": 0}, "mean_difference": 0.215, "mean_absolute_difference_as_percent_of_the_mean_size": 67.2, "mean_absolute_difference_in_changes_between_members_as_percent_of_their_mean_size": 17.2}}}, {"quantity": "the adsorption energy, in eV", "methods_and_checks": [{"for": ["GaCH₃(g) + H* → GaH(CH₃)*"], "about": "Plane-wave PAW DFT on slabs in the DFT code, with no zero-point terms. A learned potential proposed the structures, r²SCAN+rVV10 converged them, and any other method is a single point on those. This sort of step hasn't been checked against measurements. Where 17 of our saddles' energies from the gas were set against experiments, mostly for small molecules on silicon and metals, r²SCAN+rVV10 was off by 0.38 eV on average (70% of their mean size), and too low in 16. On the same structures the error was 0.30 eV (55%) in rev-vdW-DF2, 0.28 eV (51%) in RPBE. RPBE has no dispersion term, so can put a state that dispersion binds, as it does a large adsorbed molecule, far too high. The methods' agreement is therefore also counted without it."}, {"for": ["GeCl₂(g) + H* → GeHCl₂*", "SiCl₂(g) + H* → SiHCl₂*"], "about": "Plane-wave PAW DFT on slabs in the DFT code, with no zero-point terms. A learned potential proposed the structures, r²SCAN+rVV10 converged them, and any other method is a single point on those. This sort of step hasn't been checked against measurements. Where 17 of our saddles' energies from the gas were set against experiments, mostly for small molecules on silicon and metals, r²SCAN+rVV10 was off by 0.38 eV on average (70% of their mean size), and too low in 16. On the same structures the error was 0.30 eV (55%) in rev-vdW-DF2, 0.28 eV (51%) in RPBE. RPBE has no dispersion term, so can put a state that dispersion binds, as it does a large adsorbed molecule, far too high. The methods' agreement is therefore also counted without it. A value “on a cluster” is a hybrid's on the slab, corrected to the named method on a cluster that is cut from it, and so isn't independent of that hybrid's."}], "members": [{"member": "GaCH₃(g) + H* → GaH(CH₃)*", "r²SCAN+rVV10": -0.34, "HSE06-D3(BJ)": -0.46, "rev-vdW-DF2": -0.24, "RPBE": 0.26}, {"member": "GeCl₂(g) + H* → GeHCl₂*", "r²SCAN+rVV10": -0.42, "CCSD(T) on a cluster": -0.35, "HSE06-D3(BJ)": -0.59, "rev-vdW-DF2": -0.4, "RPBE": 0.09, "ωB97M-V": -0.35}, {"member": "SiCl₂(g) + H* → SiHCl₂*", "r²SCAN+rVV10": -0.4, "CCSD(T) on a cluster": -0.28, "HSE06-D3(BJ)": -0.56, "rev-vdW-DF2": -0.39, "RPBE": 0.1, "ωB97M-V": -0.29}], "agreement": {"margin": 0.03, "all methods but RPBE and CCSD(T) on a cluster": {"on_each_member's_sign": {"agree": 3, "disagree": 0}, "on_each_pair's_order": {"agree": 2, "disagree": 0, "too_close_to_tell": 1}}, "all methods": {"on_each_member's_sign": {"agree": 0, "disagree": 3}, "on_each_pair's_order": {"agree": 2, "disagree": 0, "too_close_to_tell": 1}}, "HSE06-D3(BJ) against r²SCAN+rVV10": {"on_each_member's_sign": {"agree": 3, "disagree": 0}, "on_each_pair's_order": {"agree": 2, "disagree": 0, "too_close_to_tell": 1}, "mean_difference": -0.15, "mean_absolute_difference_as_percent_of_the_mean_size": 38.8, "mean_absolute_difference_in_changes_between_members_as_percent_of_their_mean_size": 62.5}, "rev-vdW-DF2 against r²SCAN+rVV10": {"on_each_member's_sign": {"agree": 3, "disagree": 0}, "on_each_pair's_order": {"agree": 2, "disagree": 0, "too_close_to_tell": 1}, "mean_difference": 0.0433, "mean_absolute_difference_as_percent_of_the_mean_size": 11.2, "mean_absolute_difference_in_changes_between_members_as_percent_of_their_mean_size": 112.5}, "ωB97M-V against r²SCAN+rVV10": {"on_each_member's_sign": {"agree": 2, "disagree": 0}, "on_each_pair's_order": {"agree": 0, "disagree": 0, "too_close_to_tell": 1}, "mean_difference": 0.09, "mean_absolute_difference_as_percent_of_the_mean_size": 22.0, "mean_absolute_difference_in_changes_between_members_as_percent_of_their_mean_size": null}, "RPBE against r²SCAN+rVV10": {"on_each_member's_sign": {"agree": 0, "disagree": 3}, "on_each_pair's_order": {"agree": 2, "disagree": 0, "too_close_to_tell": 1}, "mean_difference": 0.537, "mean_absolute_difference_as_percent_of_the_mean_size": 138.8, "mean_absolute_difference_in_changes_between_members_as_percent_of_their_mean_size": 125.0}, "CCSD(T) on a cluster against r²SCAN+rVV10": {"on_each_member's_sign": {"agree": 2, "disagree": 0}, "on_each_pair's_order": {"agree": 0, "disagree": 0, "too_close_to_tell": 1}, "mean_difference": 0.095, "mean_absolute_difference_as_percent_of_the_mean_size": 23.2, "mean_absolute_difference_in_changes_between_members_as_percent_of_their_mean_size": null}}}, {"quantity": "the reaction energy, in eV", "methods_and_checks": [{"for": ["GaCH₃(g) + H* → GaH(CH₃)*"], "about": "Plane-wave PAW DFT on slabs in the DFT code, with no zero-point terms. A learned potential proposed the structures, r²SCAN+rVV10 converged them, and any other method is a single point on those. This sort of step hasn't been checked against measurements. Where 17 of our saddles' energies from the gas were set against experiments, mostly for small molecules on silicon and metals, r²SCAN+rVV10 was off by 0.38 eV on average (70% of their mean size), and too low in 16. On the same structures the error was 0.30 eV (55%) in rev-vdW-DF2, 0.28 eV (51%) in RPBE. RPBE has no dispersion term, so can put a state that dispersion binds, as it does a large adsorbed molecule, far too high. The methods' agreement is therefore also counted without it."}, {"for": ["GeCl₂(g) + H* → GeHCl₂*", "SiCl₂(g) + H* → SiHCl₂*", "SiHSiH₃(g) + H* → SiH₂(SiH₃)*", "SiH₂(g) + H* → SiH₃*"], "about": "Plane-wave PAW DFT on slabs in the DFT code, with no zero-point terms. A learned potential proposed the structures, r²SCAN+rVV10 converged them, and any other method is a single point on those. This sort of step hasn't been checked against measurements. Where 17 of our saddles' energies from the gas were set against experiments, mostly for small molecules on silicon and metals, r²SCAN+rVV10 was off by 0.38 eV on average (70% of their mean size), and too low in 16. On the same structures the error was 0.30 eV (55%) in rev-vdW-DF2, 0.28 eV (51%) in RPBE. RPBE has no dispersion term, so can put a state that dispersion binds, as it does a large adsorbed molecule, far too high. The methods' agreement is therefore also counted without it. A value “on a cluster” is a hybrid's on the slab, corrected to the named method on a cluster that is cut from it, and so isn't independent of that hybrid's."}], "members": [{"member": "GaCH₃(g) + H* → GaH(CH₃)*", "r²SCAN+rVV10": -1.32, "HSE06-D3(BJ)": -1.36, "rev-vdW-DF2": -1.03, "RPBE": -0.66}, {"member": "GeCl₂(g) + H* → GeHCl₂*", "r²SCAN+rVV10": -0.97, "CCSD(T) on a cluster": -0.96, "HSE06-D3(BJ)": -1.16, "rev-vdW-DF2": -0.67, "RPBE": -0.04, "ωB97M-V": -0.87}, {"member": "SiCl₂(g) + H* → SiHCl₂*", "r²SCAN+rVV10": -1.94, "CCSD(T) on a cluster": -1.86, "HSE06-D3(BJ)": -2.1, "rev-vdW-DF2": -1.65, "RPBE": -1.08, "ωB97M-V": -1.72}, {"member": "SiHSiH₃(g) + H* → SiH₂(SiH₃)*", "note": "Its own record lists a doubt.", "r²SCAN+rVV10": -3.01, "CCSD(T) on a cluster": -2.88, "HSE06-D3(BJ)": -3.17, "rev-vdW-DF2": -2.81, "RPBE": -2.28, "ωB97M-V": -2.8}, {"member": "SiH₂(g) + H* → SiH₃*", "note": "Its own record lists a doubt.", "r²SCAN+rVV10": -2.99, "CCSD(T) on a cluster": -2.77, "HSE06-D3(BJ)": -3.06, "rev-vdW-DF2": -2.77, "RPBE": -2.44, "ωB97M-V": -2.71}], "agreement": {"margin": 0.03, "all methods but RPBE and CCSD(T) on a cluster": {"on_each_member's_sign": {"agree": 5, "disagree": 0}, "on_each_pair's_order": {"agree": 9, "disagree": 0, "too_close_to_tell": 1}}, "all methods": {"on_each_member's_sign": {"agree": 5, "disagree": 0}, "on_each_pair's_order": {"agree": 9, "disagree": 1}}, "HSE06-D3(BJ) against r²SCAN+rVV10": {"on_each_member's_sign": {"agree": 5, "disagree": 0}, "on_each_pair's_order": {"agree": 9, "disagree": 0, "too_close_to_tell": 1}, "mean_difference": -0.124, "mean_absolute_difference_as_percent_of_the_mean_size": 6.1, "mean_absolute_difference_in_changes_between_members_as_percent_of_their_mean_size": 6.8}, "rev-vdW-DF2 against r²SCAN+rVV10": {"on_each_member's_sign": {"agree": 5, "disagree": 0}, "on_each_pair's_order": {"agree": 9, "disagree": 0, "too_close_to_tell": 1}, "mean_difference": 0.26, "mean_absolute_difference_as_percent_of_the_mean_size": 12.7, "mean_absolute_difference_in_changes_between_members_as_percent_of_their_mean_size": 4.7}, "ωB97M-V against r²SCAN+rVV10": {"on_each_member's_sign": {"agree": 4, "disagree": 0}, "on_each_pair's_order": {"agree": 5, "disagree": 0, "too_close_to_tell": 1}, "mean_difference": 0.203, "mean_absolute_difference_as_percent_of_the_mean_size": 9.1, "mean_absolute_difference_in_changes_between_members_as_percent_of_their_mean_size": 7.7}, "RPBE against r²SCAN+rVV10": {"on_each_member's_sign": {"agree": 5, "disagree": 0}, "on_each_pair's_order": {"agree": 9, "disagree": 0, "too_close_to_tell": 1}, "mean_difference": 0.746, "mean_absolute_difference_as_percent_of_the_mean_size": 36.5, "mean_absolute_difference_in_changes_between_members_as_percent_of_their_mean_size": 16.7}, "CCSD(T) on a cluster against r²SCAN+rVV10": {"on_each_member's_sign": {"agree": 4, "disagree": 0}, "on_each_pair's_order": {"agree": 5, "disagree": 0, "too_close_to_tell": 1}, "mean_difference": 0.11, "mean_absolute_difference_as_percent_of_the_mean_size": 4.9, "mean_absolute_difference_in_changes_between_members_as_percent_of_their_mean_size": 9.5}}}]}